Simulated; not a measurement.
{"series": "Ions by the loss of Br from MBr3I, in the gas", "what_changes": "the central atom, M", "about": "These values are gathered from the members' own records, and the series may have further members that aren't given here. A pair of members is compared in the methods that have both. The methods disagree on it if two put it in opposite orders, each by more than any stated margin, and it's otherwise too close to tell if one is within that margin. Signs are counted likewise. A percentage is null where the mean size is within the margin. Agreement between methods doesn't show that they're right.", "quantities": [{"quantity": "the threshold at 0 K of dissociative attachment, with the electron on what is lost, in eV", "methods_and_checks": ["A threshold is the least energy that an electron has to bring for the parts at rest, with no barrier or resonance calculated, and a negative one means that the step gives out energy. Single points in PySCF, in a triple-zeta basis with diffuse functions (quadruple zeta for CCSD(T)), on ωB97X-D3(BJ) structures, with a shared spin–orbit shift and, unless the value is vertical, zero-point energy. A member may never have been made. Each ion has the lowest form that any start reached. Other isomers weren't searched for, and may lie lower. Thresholds of attachment aren't checked against measurements."], "members": [{"member": "e⁻ + CBr3I → CBr2I + Br⁻", "ωB97M-V": -1.03, "PBE0-D3(BJ)": -1.12, "r²SCAN-D4": -1.26, "B2GP-PLYP-D3(BJ)": -1.0, "CCSD(T)": -1.04}, {"member": "e⁻ + SiBr3I → SiBr2I + Br⁻", "ωB97M-V": 0.46, "PBE0-D3(BJ)": 0.36, "r²SCAN-D4": 0.26, "B2GP-PLYP-D3(BJ)": 0.41, "CCSD(T)": 0.42}, {"member": "e⁻ + GeBr3I → GeBr2I + Br⁻", "ωB97M-V": -0.31, "PBE0-D3(BJ)": -0.29, "r²SCAN-D4": -0.39, "B2GP-PLYP-D3(BJ)": -0.22, "CCSD(T)": -0.24}, {"member": "e⁻ + SnBr3I → SnBr2I + Br⁻", "ωB97M-V": -0.38, "PBE0-D3(BJ)": -0.38, "r²SCAN-D4": -0.47, "B2GP-PLYP-D3(BJ)": -0.34, "CCSD(T)": -0.33}], "agreement": {"margin": 0.05, "all methods": {"on_each_member's_sign": {"agree": 4, "disagree": 0}, "on_each_pair's_order": {"agree": 6, "disagree": 0}}, "PBE0-D3(BJ) against ωB97M-V": {"on_each_member's_sign": {"agree": 4, "disagree": 0}, "on_each_pair's_order": {"agree": 6, "disagree": 0}, "mean_difference": -0.0425, "mean_absolute_difference_as_percent_of_the_mean_size": 9.6, "mean_absolute_difference_in_changes_between_members_as_percent_of_their_mean_size": 9.9}, "r²SCAN-D4 against ωB97M-V": {"on_each_member's_sign": {"agree": 4, "disagree": 0}, "on_each_pair's_order": {"agree": 6, "disagree": 0}, "mean_difference": -0.15, "mean_absolute_difference_as_percent_of_the_mean_size": 27.5, "mean_absolute_difference_in_changes_between_members_as_percent_of_their_mean_size": 12.3}, "B2GP-PLYP-D3(BJ) against ωB97M-V": {"on_each_member's_sign": {"agree": 4, "disagree": 0}, "on_each_pair's_order": {"agree": 6, "disagree": 0}, "mean_difference": 0.0275, "mean_absolute_difference_as_percent_of_the_mean_size": 9.6, "mean_absolute_difference_in_changes_between_members_as_percent_of_their_mean_size": 9.5}, "CCSD(T) against ωB97M-V": {"on_each_member's_sign": {"agree": 4, "disagree": 0}, "on_each_pair's_order": {"agree": 6, "disagree": 0}, "mean_difference": 0.0175, "mean_absolute_difference_as_percent_of_the_mean_size": 7.8, "mean_absolute_difference_in_changes_between_members_as_percent_of_their_mean_size": 8.6}}}, {"quantity": "the threshold at 0 K of dissociative ionisation, in eV", "methods_and_checks": ["A threshold is the least energy that an electron has to bring for the parts at rest, with no barrier or resonance calculated, and a negative one means that the step gives out energy. Single points in PySCF, in a triple-zeta basis with diffuse functions (quadruple zeta for CCSD(T)), on ωB97X-D3(BJ) structures, with a shared spin–orbit shift and, unless the value is vertical, zero-point energy. A member may never have been made. Each ion has the lowest form that any start reached. Other isomers weren't searched for, and may lie lower. The check that follows covers only the members that are marked as within it. On 16 measured thresholds of dissociative ionisation (of halomethanes, three hydrides and three carbonyls), ωB97M-V is off by a mean of 0.25 eV (2.1%), which passes the limit of 3% that was set beforehand, as do its trends."], "members": [{"member": "e⁻ + CBr3I → CBr2I⁺ + Br + 2 e⁻", "note": "It's within the check.", "ωB97M-V": 9.88, "PBE0-D3(BJ)": 9.84, "r²SCAN-D4": 9.71, "B2GP-PLYP-D3(BJ)": 9.82, "CCSD(T)": 9.91}, {"member": "e⁻ + SiBr3I → SiBr2I⁺ + Br + 2 e⁻", "ωB97M-V": 11.1, "PBE0-D3(BJ)": 11.16, "r²SCAN-D4": 11.14, "B2GP-PLYP-D3(BJ)": 11.07, "CCSD(T)": 11.11}, {"member": "e⁻ + GeBr3I → GeBr2I⁺ + Br + 2 e⁻", "ωB97M-V": 10.88, "PBE0-D3(BJ)": 10.92, "r²SCAN-D4": 10.94, "B2GP-PLYP-D3(BJ)": 10.88, "CCSD(T)": 10.89}, {"member": "e⁻ + SnBr3I → SnBr2I⁺ + Br + 2 e⁻", "ωB97M-V": 10.92, "PBE0-D3(BJ)": 10.94, "r²SCAN-D4": 10.98, "B2GP-PLYP-D3(BJ)": 10.91, "CCSD(T)": 10.94}], "agreement": {"margin": 0.05, "all methods": {"on_each_member's_sign": {"agree": 4, "disagree": 0}, "on_each_pair's_order": {"agree": 5, "disagree": 0, "too_close_to_tell": 1}}, "PBE0-D3(BJ) against ωB97M-V": {"on_each_member's_sign": {"agree": 4, "disagree": 0}, "on_each_pair's_order": {"agree": 5, "disagree": 0, "too_close_to_tell": 1}, "mean_difference": 0.02, "mean_absolute_difference_as_percent_of_the_mean_size": 0.4, "mean_absolute_difference_in_changes_between_members_as_percent_of_their_mean_size": 8.6}, "r²SCAN-D4 against ωB97M-V": {"on_each_member's_sign": {"agree": 4, "disagree": 0}, "on_each_pair's_order": {"agree": 5, "disagree": 0, "too_close_to_tell": 1}, "mean_difference": -0.0025, "mean_absolute_difference_as_percent_of_the_mean_size": 0.8, "mean_absolute_difference_in_changes_between_members_as_percent_of_their_mean_size": 19.2}, "B2GP-PLYP-D3(BJ) against ωB97M-V": {"on_each_member's_sign": {"agree": 4, "disagree": 0}, "on_each_pair's_order": {"agree": 5, "disagree": 0, "too_close_to_tell": 1}, "mean_difference": -0.025, "mean_absolute_difference_as_percent_of_the_mean_size": 0.2, "mean_absolute_difference_in_changes_between_members_as_percent_of_their_mean_size": 5.4}, "CCSD(T) against ωB97M-V": {"on_each_member's_sign": {"agree": 4, "disagree": 0}, "on_each_pair's_order": {"agree": 5, "disagree": 0, "too_close_to_tell": 1}, "mean_difference": 0.0175, "mean_absolute_difference_as_percent_of_the_mean_size": 0.2, "mean_absolute_difference_in_changes_between_members_as_percent_of_their_mean_size": 1.9}}}, {"quantity": "the threshold at 0 K of dissociative attachment, with the electron on what remains, in eV", "methods_and_checks": ["A threshold is the least energy that an electron has to bring for the parts at rest, with no barrier or resonance calculated, and a negative one means that the step gives out energy. Single points in PySCF, in a triple-zeta basis with diffuse functions (quadruple zeta for CCSD(T)), on ωB97X-D3(BJ) structures, with a shared spin–orbit shift and, unless the value is vertical, zero-point energy. A member may never have been made. Each ion has the lowest form that any start reached. Other isomers weren't searched for, and may lie lower. Thresholds of attachment aren't checked against measurements."], "members": [{"member": "e⁻ + CBr3I → CBr2I⁻ + Br", "ωB97M-V": -0.12, "PBE0-D3(BJ)": -0.08, "r²SCAN-D4": -0.26, "B2GP-PLYP-D3(BJ)": -0.07, "CCSD(T)": -0.19}, {"member": "e⁻ + SiBr3I → SiBr2I⁻ + Br", "ωB97M-V": 0.42, "PBE0-D3(BJ)": 0.58, "r²SCAN-D4": 0.63, "B2GP-PLYP-D3(BJ)": 0.56, "CCSD(T)": 0.5}, {"member": "e⁻ + GeBr3I → GeBr2I⁻ + Br", "ωB97M-V": -0.92, "PBE0-D3(BJ)": -0.74, "r²SCAN-D4": -0.75, "B2GP-PLYP-D3(BJ)": -0.74, "CCSD(T)": -0.81}, {"member": "e⁻ + SnBr3I → SnBr2I⁻ + Br", "ωB97M-V": -1.12, "PBE0-D3(BJ)": -0.99, "r²SCAN-D4": -1.0, "B2GP-PLYP-D3(BJ)": -1.08, "CCSD(T)": -1.07}], "agreement": {"margin": 0.05, "all methods": {"on_each_member's_sign": {"agree": 4, "disagree": 0}, "on_each_pair's_order": {"agree": 6, "disagree": 0}}, "PBE0-D3(BJ) against ωB97M-V": {"on_each_member's_sign": {"agree": 4, "disagree": 0}, "on_each_pair's_order": {"agree": 6, "disagree": 0}, "mean_difference": 0.128, "mean_absolute_difference_as_percent_of_the_mean_size": 19.8, "mean_absolute_difference_in_changes_between_members_as_percent_of_their_mean_size": 8.3}, "r²SCAN-D4 against ωB97M-V": {"on_each_member's_sign": {"agree": 4, "disagree": 0}, "on_each_pair's_order": {"agree": 6, "disagree": 0}, "mean_difference": 0.09, "mean_absolute_difference_as_percent_of_the_mean_size": 24.8, "mean_absolute_difference_in_changes_between_members_as_percent_of_their_mean_size": 20.3}, "B2GP-PLYP-D3(BJ) against ωB97M-V": {"on_each_member's_sign": {"agree": 4, "disagree": 0}, "on_each_pair's_order": {"agree": 6, "disagree": 0}, "mean_difference": 0.103, "mean_absolute_difference_as_percent_of_the_mean_size": 15.9, "mean_absolute_difference_in_changes_between_members_as_percent_of_their_mean_size": 9.4}, "CCSD(T) against ωB97M-V": {"on_each_member's_sign": {"agree": 4, "disagree": 0}, "on_each_pair's_order": {"agree": 6, "disagree": 0}, "mean_difference": 0.0425, "mean_absolute_difference_as_percent_of_the_mean_size": 12.0, "mean_absolute_difference_in_changes_between_members_as_percent_of_their_mean_size": 10.5}}}]}